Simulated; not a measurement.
{"formula": "Cs3Li2Br3Cl2", "space_group": "I4/mmm", "property": "spin–orbit splittings at the band edges", "method": {"name": "r²SCAN with spin–orbit coupling", "program": "dft", "known_error": "In our tests on 11 semiconductors with no atom heavier than tellurium, r²SCAN's split-off energies were typically 5% under the measured ones (in Carrier and Wei, arXiv:cond-mat/0403409), while its gaps are usually too narrow, and its spin splittings have had only one test against measurement (Sakano et al., arXiv:1205.3005)."}, "notes": ["The bands, and so the gap, were made self-consistent with spin–orbit coupling, with no atom moved.", "The crystal has an inversion, which with time reversal keeps every level twofold, so no band's spins are split.", "The remaining notes are on the crystal's structure and ground state.", "The gap of a halide in r²SCAN+rVV10 is typically 25 to 35% too narrow, by our tests."], "structure": {"cell": {"a": 4.998, "c": 26.734}, "sites": [["Cs", "2a", 0, 0, 0], ["Cs", "4e", 0, 0, 0.3592], ["Li", "4e", 0, 0, 0.2246], ["Br", "2b", 0, 0, 0.5], ["Br", "4e", 0, 0, 0.1313], ["Cl", "4d", 0, 0.5, 0.25]], "relaxed_in": "r²SCAN+rVV10", "starting_structure": "a calculated one from the Alexandria database"}, "values": {"r²SCAN_gap_without_the_coupling_eV": 5.22, "r²SCAN_gap_with_the_coupling_eV": 5.04, "valence_top_at": "Γ", "conduction_bottom_at": "Γ", "valence_spin_splitting_meV": 0, "valence_spin_splitting_coefficient_α_eV_Å": 0, "conduction_spin_splitting_meV": 0, "conduction_spin_splitting_coefficient_α_eV_Å": 0}, "ground_state": {"method": "r²SCAN+rVV10", "program": "dft", "energy_above_hull_meV_per_atom": 36, "magnetic_order": "none"}, "notes_on_the_results": {"notes": ["Without the coupling, neither edge is a threefold level that lies clear of the other bands, so no split-off energy is given."]}, "run_times": {"this_property": ["r²SCAN single point, 2 runs (10 atoms): 6 s (25 k-points) and 17 s (128 k-points) on 4 vCPUs (Intel Xeon).", "r²SCAN single point with band energies, 6 runs (10 atoms, 25 k-points): from 6 s to 12 s (both of those: bands at 6 k-points) on 4 vCPUs (Intel Xeon), summing to 47 s.", "r²SCAN+SOC single point with band energies (10 atoms, 25 k-points, with a search for the band edges over many further k-points): 9 s on 16 vCPUs (Intel Xeon).", "Together these used 7.1 vCPU-minutes."]}}